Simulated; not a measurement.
{"formula": "NaAl11O17", "space_group": "P6_3/mmc", "property": "relaxed structure and ground state", "method": {"name": "B3LYP", "program": "dft", "in_general": "The crystal is relaxed with density functional theory in a plane-wave PAW code, using B3LYP, a hybrid functional that was fitted to molecules, with a fifth of exact exchange, with spin. DFT starts from a learned potential's guess (PET-MAD or PET-OMat) where that lies near the starting structure, and from the starting structure too where the guess goes far. A few collinear magnetic orders are tried wherever a moment survives, and the relaxation keeps the starting symmetry unless such an order lowers it. All this is at 0 K, for perfectly ordered crystals, without zero-point energy, spin–orbit coupling, a Hubbard U or long-range dispersion forces. Here r²SCAN relaxes each crystal first and searches its magnetic orders. B3LYP then relaxes it again on a coarser k-mesh, and its energy is corrected to the usual mesh by the change that r²SCAN shows between the two. In HSE06, where we tested it, that leaves an error of about 2 meV per atom in an insulator, and up to 20 in a metal. Where both functionals give a crystal no moments and a gap of over 0.15 eV, and r²SCAN shows that the coarser mesh displaces its structure, that is corrected in the same way.", "caveats": ["Real β-alumina has extra Na and O, disordered in its conducting planes. This is the ideal NaAl₁₁O₁₇."]}, "structure": {"cell": {"a": 5.621, "c": 22.685}, "sites": [["Na", "2c", "1/3", "2/3", 0.25], ["Al", "2a", 0, 0, 0], ["Al", "4f", "1/3", "2/3", 0.5245], ["Al", "4f", "1/3", "2/3", 0.6757], ["Al", "12k", 0.1677, 0.3354, 0.107], ["O", "2d", "1/3", "2/3", 0.75], ["O", "4e", 0, 0, 0.1406], ["O", "4f", "1/3", "2/3", 0.0558], ["O", "12k", 0.1576, 0.3152, 0.5496], ["O", "12k", 0.497, 0.994, 0.146]], "relaxed_in": "B3LYP", "starting_structure": "a calculated one from the Materials Project", "before_relaxation": {"space_group": "P6_3/mmc", "cell": {"a": 5.591, "c": 22.546}, "sites": [["Na", "2c", "1/3", "2/3", 0.25], ["Al", "2a", 0, 0, 0], ["Al", "4f", "1/3", "2/3", 0.525], ["Al", "4f", "1/3", "2/3", 0.6754], ["Al", "12k", 0.1675, 0.335, 0.1068], ["O", "2d", "1/3", "2/3", 0.75], ["O", "4e", 0, 0, 0.1415], ["O", "4f", "1/3", "2/3", 0.0554], ["O", "12k", 0.1571, 0.3142, 0.5499], ["O", "12k", 0.4968, 0.9936, 0.1459]]}}, "values": {"volume_Å3_per_atom": 10.7, "density_g_per_cm3": 3.17, "formation_energy_eV_per_atom": -3.323, "band_gap_eV": 6.75, "least_direct_gap_eV": 6.75, "magnetic_order": "none"}, "notes_on_the_results": {"notes": ["Relaxed NaAl₁₁O₁₇: space group P6_3/mmc, 58 atoms in the primitive cell, 10.70 Å³ per atom, 3.17 g/cm³", "Neighbours: Na has 9 O (6 at 2.85 and 3 at 3.25 Å). Al1 and Al4 have 6 O at 1.80 to 2.05 Å [AlO₆ octahedron, uneven bonds, angles 81 to 101°]. Al2 has 4 O (3 at 1.80 and 1 at 1.82 Å) [AlO₄ tetrahedron]. Al3 has 4 O (1 at 1.69 and 3 at 1.78 Å) [AlO₄ tetrahedron]. O1 has 2 Al at 1.69 Å (180° apart) and 3 Na at 3.25 Å. O2 has 3 Al at 1.80 Å. O3 and O4 have 4 Al at 1.80 to 2.05 Å. O5 has 3 Al (1 at 1.78 and 2 at 1.83 Å) and 1 Na at 2.85 Å. The shortest Al–Al distance is 2.79 Å and Na–Al 3.62 Å.", "Formation energy: −3.323 eV per atom, from bcc Na (space group Im-3m), fcc Al (space group Fm-3m) and O₂ molecules.", "Magnetism: no moments.", "r²SCAN had relaxed the crystal to 10.56 Å³ per atom.", "Band gap (B3LYP): 6.75 eV, direct, at Γ. On this structure r²SCAN's gap is 5.37 eV, and direct."]}, "run_times": {"this_calculation": ["The learned potential PET-MAD, first guess at the structure, which DFT may not use (58 atoms): 25 s on 4 vCPUs (AMD EPYC).", "r²SCAN single point, 2 runs (58 atoms): 6 s (16 k-points, spin-polarised) and 18 s (98 k-points) on 16 vCPUs.", "r²SCAN single point (58 atoms, 9 k-points): 13 s on 4 vCPUs (Intel Xeon).", "r²SCAN relaxation, 2 runs (58 atoms): 11 s (16 k-points, 6 steps) and 17 s (98 k-points, 2 steps) on 16 vCPUs (Intel Xeon).", "B3LYP relaxation (58 atoms, 9 k-points, 7 steps): 89 s on 16 vCPUs (Intel Xeon).", "r²SCAN single point with band energies, 2 runs (58 atoms, 16 k-points): 9 s (bands at 11 k-points) and 14 s (bands at 24 k-points) on 16 vCPUs.", "B3LYP single point with band energies (58 atoms, 16 k-points, bands at 2 k-points): 66 s on 16 vCPUs (AMD EPYC).", "Together these used 64 vCPU-minutes."]}}